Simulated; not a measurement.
{"material": "amorphous SiO₂/largely crystalline HfO₂ with an oxide layer of 50% Lu and 50% Pm", "family": "dipole layers between amorphous silica and largely crystalline hafnia", "design": {"dopant": "Lu", "codopant": "Pm", "share": 50}, "added_cations_1e14_per_cm2": {"Lu": 3.63, "Pm": 3.63}, "method": "Learned potentials made this structure. NEP89 quenched the two films, and PET-MAD relaxed them, and then, with every mass set to 25 u, melted the middle of the stack at 5000 K, held it at 3200 K for 4.5 ps, cooled it to 1400 K in 9 ps and then to 100 K, and relaxed it. r²SCAN in our DFT code at 500 eV (PAW, Γ point, dipole correction) then relaxed it for up to 12 steps, towards 0.12 eV/Å. Atoms tagged 0 stayed where the potentials put them, and those tagged 2 moved as one body. The undoped stacks' and crystalline oxides' values were calculated beforehand in our DFT code, with the same PAW files. A threshold shift is the vacuum step of a blank, which is the same stack with a layer of HfO₂, less this stack's. The learned potential is poor for open 4f shells, so it melted La in place of Pm, and only the DFT relaxation tells the two apart. There Pm is trivalent, with its 4f electrons held in the core, so their levels are left out of the gap.", "check_against_measurements": "This method missed its check: for six elements, differences between mean shifts were 0.32 V off, where 0.25 was allowed and predicting no change gives 0.44. That supports a large change's direction, and not its size. The other quantities are unchecked. No measured shift was compared for Lu. No measured shift was compared for Pm.", "limits": "There is no silicon channel, gate metal or fixed charge, and the layer was put at the interface by hand. The potentials have no explicit long-range electrostatics. PET-MAD's energies favour large dipoles more than r²SCAN's do, so it probably exaggerates differences between layers. The slab's free faces can set its gap. The melt's height is fixed by an assumed volume for each oxide, which the added thickness mostly repeats.", "note": "This is one small glass. Its step scatters from glass to glass by 0.6 to 1.2 V, depending on the layer, so only the mean of many is a prediction. A state's shares are as our DFT code divides it among the atoms, and another division would give other shares.", "caution": "Some of these results are doubtful; see the notes after them.", "zero_of_the_shifts": "The blank only adds HfO₂ to HfO₂, which should shift nothing, yet its vacuum step lies 0.26 ± 0.05 V from that of the stack with no layer, for an unknown cause. So the zero of these shifts is unsure by about that much, and those from the blank were mostly more negative than the measured ones.", "threshold_shift_of_all_cells_V": {"mean": -0.48, "standard_error": 0.073, "cells": 127, "mean_from_the_stack_with_no_layer": -0.215}, "r2SCAN": {"vacuum_step_hafnia_less_silica_eV": -0.422, "slab_gap_eV": 4.121, "highest_filled_state_shares": {"Si": 0.0, "O": 0.96, "Hf": 0.04, "Pm": 0.0, "Lu": 0.0}, "lowest_empty_state_shares": {"Si": 0.06, "O": 0.56, "Hf": 0.06, "Pm": 0.29, "Lu": 0.03}, "threshold_shift_V": -1.104, "largest_force_left_eV_per_angstrom": 0.066, "dopants": {"Lu": {"effective_coordination_number": 5.91, "oxygen_bond_angstrom": 2.258, "share_of_its_oxygens_on_Si": 0.53, "share_of_its_oxygens_on_Hf": 0.42}, "Pm": {"effective_coordination_number": 5.05, "oxygen_bond_angstrom": 2.36, "share_of_its_oxygens_on_Si": 0.47, "share_of_its_oxygens_on_Hf": 0.47}}, "Si_O_Si_bridges": 43, "oxygens_on_one_Si": 11, "O_O_bonds": 0}, "structure_from_the_learned_potentials": {"cell_angstrom": [10.5, 10.5, 29.0], "elements": "Si Si O O Si O Si O Si Si O O O O O O Si O O Si O O Si O O O O O Si O O O O Si O O Si Si O O Si O Si Si O O Si Si O O O O O O Si O O O O O O O Si O O Si O Si Si O O Si O O O Hf Hf O Hf Hf O Hf Hf O O O O O O Hf O O O O O O O O O Hf Hf O O O Hf Hf O O O Hf O O O O Hf O Hf O O Hf Hf O Hf Hf Hf Hf O O O O O Hf O Hf O O O O O Hf O O O Hf O Pm O O Lu O O O O Pm Pm O Lu O Lu Lu O O Pm O", "tags": "10101111000111100010000110110000000110011110001110101001110001100001000111221222111212212211122122212112111212222121112212112121112222112121112211111111111111111111", "positions_angstrom": [[0.512, 0.506, 14.373], [3.743, 7.962, 6.092], [8.001, 7.791, 13.061], [6.683, 7.696, 7.987], [9.392, 7.252, 12.444], [1.229, 7.685, 9.498], [7.45, 0.617, 11.249], [2.723, 5.616, 9.127], [7.82, 4.75, 7.145], [2.595, 2.684, 7.421], [5.491, 1.182, 6.258], [0.081, 9.818, 10.092], [2.822, 3.977, 12.541], [7.764, 2.113, 10.803], [6.632, 10.118, 10.198], [7.615, 5.301, 8.663], [2.109, 6.927, 8.401], [10.08, 1.79, 8.257], [6.256, 6.731, 10.437], [6.416, 6.373, 8.871], [4.412, 10.348, 8.22], [3.906, 3.559, 7.74], [4.159, 0.345, 6.684], [6.322, 9.387, 14.664], [3.884, 6.062, 11.633], [9.396, 4.462, 6.981], [4.944, 2.832, 12.498], [4.471, 0.904, 10.667], [6.806, 7.455, 6.375], [1.114, 6.364, 7.269], [6.284, 1.548, 8.754], [2.072, 2.208, 8.857], [2.573, 7.153, 5.239], [4.028, 4.717, 8.861], [5.128, 5.672, 8.208], [10.498, 3.923, 9.743], [10.232, 8.338, 9.544], [6.64, 1.864, 7.189], [7.368, 5.939, 6.119], [1.184, 1.976, 14.575], [10.384, 0.237, 11.425], [0.07, 7.834, 13.415], [6.689, 7.949, 14.009], [9.496, 8.738, 6.447], [3.752, 9.564, 5.792], [1.523, 3.654, 6.748], [4.847, 1.236, 12.215], [0.526, 2.446, 9.417], [4.516, 4.032, 10.244], [0.493, 5.216, 5.052], [5.504, 7.809, 12.818], [6.892, 3.44, 6.912], [0.712, 0.01, 12.792], [9.544, 8.254, 8.008], [1.056, 6.641, 5.677], [9.432, 7.61, 10.786], [9.624, 5.648, 12.469], [0.276, 1.7, 10.86], [3.296, 7.754, 7.656], [2.926, 1.389, 6.53], [8.011, 1.134, 6.792], [8.816, 10.478, 11.823], [4.297, 4.268, 11.86], [10.473, 7.84, 5.494], [5.292, 7.533, 5.759], [9.605, 1.288, 6.763], [10.063, 10.273, 6.382], [5.389, 0.399, 9.426], [0.107, 3.94, 6.044], [7.954, 8.522, 5.905], [10.096, 2.412, 5.655], [5.414, 6.549, 11.829], [3.294, 1.143, 18.568], [1.195, 9.821, 15.354], [1.949, 4.028, 22.131], [8.669, 0.527, 23.513], [7.372, 1.934, 18.539], [4.667, 7.533, 21.938], [3.422, 0.529, 23.523], [6.083, 2.279, 22.413], [9.04, 7.75, 16.112], [2.49, 9.954, 17.386], [0.378, 7.871, 15.55], [9.92, 4.031, 21.927], [0.856, 0.747, 18.022], [9.918, 0.53, 21.931], [4.718, 2.283, 23.889], [3.502, 0.55, 15.986], [4.668, 0.533, 21.935], [0.836, 5.779, 22.413], [0.172, 3.823, 17.973], [8.506, 0.481, 19.216], [0.685, 2.255, 20.237], [9.917, 7.53, 21.928], [1.948, 7.531, 22.133], [5.749, 0.659, 18.1], [9.966, 2.282, 23.887], [7.526, 9.28, 23.937], [7.526, 5.775, 23.942], [4.594, 2.007, 16.989], [6.083, 9.279, 22.415], [2.941, 7.598, 14.237], [5.64, 3.453, 17.993], [2.275, 2.28, 23.948], [1.663, 7.56, 19.496], [10.328, 0.475, 19.776], [3.074, 3.752, 19.472], [2.276, 9.28, 23.948], [0.756, 9.248, 20.262], [3.42, 7.53, 23.525], [7.198, 0.529, 22.122], [4.668, 4.037, 21.937], [1.948, 0.53, 22.135], [3.394, 9.158, 19.294], [0.835, 2.279, 22.417], [5.731, 2.157, 20.28], [7.719, 6.542, 17.001], [5.787, 5.775, 20.281], [9.967, 9.276, 23.887], [8.672, 7.526, 23.514], [9.713, 4.627, 19.541], [7.525, 2.277, 23.936], [4.696, 0.286, 19.814], [5.042, 7.51, 19.532], [0.834, 9.279, 22.416], [1.782, 2.686, 18.438], [7.198, 4.029, 22.123], [3.807, 0.66, 13.275], [5.459, 2.284, 15.208], [5.887, 9.242, 20.256], [7.195, 7.527, 22.129], [3.42, 4.029, 23.524], [9.967, 5.777, 23.884], [8.671, 4.027, 23.512], [0.764, 5.921, 20.209], [5.982, 7.138, 17.854], [4.718, 5.78, 23.899], [3.698, 8.571, 16.573], [2.275, 5.78, 23.944], [4.938, 4.008, 19.805], [3.342, 6.569, 18.979], [8.209, 3.39, 19.534], [4.72, 9.282, 23.894], [6.081, 5.777, 22.42], [2.875, 3.095, 16.718], [3.454, 6.257, 16.34], [1.12, 6.041, 15.432], [6.504, 6.71, 15.028], [7.358, 1.038, 14.718], [7.952, 3.02, 13.989], [5.884, 5.069, 12.417], [6.387, 0.689, 12.535], [8.811, 6.06, 18.593], [8.644, 4.121, 10.979], [9.586, 3.277, 15.658], [7.959, 1.928, 16.66], [3.232, 2.693, 14.36], [4.167, 4.698, 14.832], [6.328, 4.345, 14.61], [4.019, 9.387, 14.621], [9.453, 0.676, 14.735], [7.83, 4.772, 16.154], [1.848, 6.105, 13.047], [1.231, 8.126, 17.601]]}, "structure_after_r2SCAN": {"cell_angstrom": [10.5, 10.5, 29.0], "elements": "Si Si O O Si O Si O Si Si O O O O O O Si O O Si O O Si O O O O O Si O O O O Si O O Si Si O O Si O Si Si O O Si Si O O O O O O Si O O O O O O O Si O O Si O Si Si O O Si O O O Hf Hf O Hf Hf O Hf Hf O O O O O O Hf O O O O O O O O O Hf Hf O O O Hf Hf O O O Hf O O O O Hf O Hf O O Hf Hf O Hf Hf Hf Hf O O O O O Hf O Hf O O O O O Hf O O O Hf O Pm O O Lu O O O O Pm Pm O Lu O Lu Lu O O Pm O", "tags": "10101111000111100010000110110000000110011110001110101001110001100001000111221222111212212211122122212112111212222121112212112121112222112121112211111111111111111111", "positions_angstrom": [[0.738, 0.385, 14.205], [3.743, 7.962, 6.092], [8.107, 7.63, 12.885], [6.683, 7.696, 7.987], [9.515, 7.157, 12.275], [1.266, 7.721, 9.49], [7.518, 0.463, 11.117], [2.723, 5.621, 9.144], [7.82, 4.75, 7.145], [2.595, 2.684, 7.421], [5.491, 1.182, 6.258], [0.071, 9.844, 9.979], [2.886, 3.902, 12.468], [7.854, 1.916, 10.622], [6.671, 9.994, 10.074], [7.615, 5.301, 8.663], [2.109, 6.927, 8.401], [10.08, 1.79, 8.257], [6.222, 6.82, 10.406], [6.416, 6.373, 8.871], [4.412, 10.348, 8.22], [3.906, 3.559, 7.74], [4.159, 0.345, 6.684], [6.611, 9.298, 14.53], [3.97, 5.994, 11.671], [9.396, 4.462, 6.981], [5.05, 2.775, 12.387], [4.512, 0.834, 10.597], [6.806, 7.455, 6.375], [1.114, 6.364, 7.269], [6.284, 1.548, 8.754], [2.072, 2.208, 8.857], [2.573, 7.153, 5.239], [4.028, 4.717, 8.861], [5.128, 5.672, 8.208], [10.525, 3.916, 9.803], [10.256, 8.338, 9.491], [6.64, 1.864, 7.189], [7.368, 5.939, 6.119], [1.353, 1.881, 14.421], [10.413, 0.187, 11.353], [0.23, 7.772, 13.161], [6.896, 7.828, 13.936], [9.496, 8.738, 6.447], [3.752, 9.564, 5.792], [1.523, 3.654, 6.748], [4.933, 1.179, 12.111], [0.523, 2.46, 9.412], [4.534, 4.002, 10.208], [0.493, 5.216, 5.052], [5.577, 7.725, 12.857], [6.892, 3.44, 6.912], [0.865, -0.08, 12.618], [9.544, 8.254, 8.008], [1.056, 6.641, 5.677], [9.451, 7.59, 10.678], [9.849, 5.578, 12.318], [0.214, 1.704, 10.865], [3.296, 7.754, 7.656], [2.926, 1.389, 6.53], [8.011, 1.134, 6.792], [8.861, 10.362, 11.812], [4.375, 4.224, 11.821], [10.473, 7.84, 5.494], [5.292, 7.533, 5.759], [9.605, 1.288, 6.763], [10.063, 10.273, 6.382], [5.437, 0.346, 9.373], [0.107, 3.94, 6.044], [7.954, 8.522, 5.905], [10.096, 2.412, 5.655], [5.502, 6.494, 11.811], [3.58, 0.89, 18.251], [1.443, 9.686, 15.114], [2.267, 3.788, 21.72], [8.986, 0.287, 23.102], [7.664, 1.682, 18.219], [4.985, 7.292, 21.527], [3.74, 0.289, 23.112], [6.401, 2.038, 22.002], [9.376, 7.582, 15.828], [2.79, 9.715, 17.084], [0.708, 7.681, 15.224], [10.237, 3.791, 21.516], [1.159, 0.5, 17.658], [10.236, 0.29, 21.52], [5.036, 2.042, 23.478], [3.768, 0.333, 15.708], [4.986, 0.293, 21.524], [1.153, 5.539, 22.002], [0.468, 3.548, 17.543], [8.807, 0.188, 18.782], [0.946, 2.035, 19.834], [10.235, 7.29, 21.517], [2.266, 7.291, 21.722], [6.046, 0.413, 17.739], [10.284, 2.042, 23.476], [7.844, 9.04, 23.526], [7.843, 5.535, 23.531], [4.909, 1.759, 16.673], [6.401, 9.039, 22.004], [2.858, 7.494, 14.084], [5.953, 3.224, 17.633], [2.593, 2.039, 23.538], [2.007, 7.295, 19.134], [10.607, 0.217, 19.384], [3.352, 3.492, 19.119], [2.594, 9.04, 23.537], [1.06, 8.998, 19.836], [3.738, 7.289, 23.114], [7.515, 0.289, 21.71], [4.986, 3.796, 21.526], [2.266, 0.289, 21.724], [3.692, 8.888, 18.969], [1.153, 2.039, 22.006], [6.048, 1.918, 19.882], [8.11, 6.351, 16.734], [6.077, 5.529, 19.885], [10.285, 9.035, 23.476], [8.99, 7.285, 23.103], [10.071, 4.319, 19.196], [7.842, 2.037, 23.525], [5.001, 0.03, 19.449], [5.356, 7.276, 19.151], [1.152, 9.038, 22.005], [2.076, 2.423, 18.074], [7.516, 3.789, 21.712], [3.885, 0.586, 13.141], [5.759, 2.108, 14.914], [6.202, 9.01, 19.872], [7.512, 7.287, 21.718], [3.738, 3.789, 23.113], [10.284, 5.536, 23.473], [8.989, 3.786, 23.101], [1.127, 5.644, 19.817], [6.423, 6.996, 17.584], [5.035, 5.54, 23.488], [4.048, 8.359, 16.245], [2.592, 5.54, 23.533], [5.212, 3.779, 19.42], [3.666, 6.309, 18.497], [8.572, 3.086, 19.198], [5.037, 9.042, 23.483], [6.398, 5.537, 22.01], [3.192, 2.882, 16.411], [3.546, 6.123, 15.994], [1.285, 5.734, 15.046], [6.753, 6.552, 14.89], [7.601, 0.861, 14.426], [8.271, 2.934, 13.548], [6.043, 5.005, 12.284], [6.449, 0.58, 12.395], [9.167, 5.78, 18.312], [8.843, 3.73, 11.331], [9.846, 3.047, 15.433], [8.185, 1.8, 16.331], [3.394, 2.609, 14.213], [4.46, 4.59, 14.639], [6.591, 4.202, 14.432], [4.192, 9.188, 14.308], [9.692, 0.579, 14.578], [8.213, 4.608, 15.823], [1.842, 5.954, 12.785], [1.59, 7.82, 17.214]]}, "notes_on_the_results": {"known_limit": "Where our DFT code holds a lanthanide's 4f shell in the core, it uses pslibrary's PAW files with an added f projector. That projector was set by agreement with VASP, so a repeat in VASP isn't wholly independent. "}, "run_times": ["melt and quench of 2 cells with the learned potential PET-MAD, 64 runs (164 atoms): 2,799 to 5,466 s each on 4 vCPUs (AMD EPYC, Intel Xeon).", "r²SCAN relaxation in our DFT code, 128 runs (164 atoms): 192 to 1,588 s each on 16 vCPUs (AMD EPYC, Intel Xeon).", "HSE06 single point in our DFT code, 4 runs (164 atoms): 889 to 1,066 s each on 16 vCPUs (Intel Xeon)."]}